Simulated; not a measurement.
{"formula": "C8H7KS2", "space_group": "P2_1/c", "property": "spin–orbit splittings at the band edges", "method": {"name": "r²SCAN with spin–orbit coupling", "program": "dft", "known_error": "In our tests on 11 semiconductors with no atom heavier than tellurium, r²SCAN's split-off energies were typically 5% under the measured ones (in Carrier and Wei, arXiv:cond-mat/0403409), while its gaps are usually too narrow, and its spin splittings have had only one test against measurement (Sakano et al., arXiv:1205.3005)."}, "notes": ["The bands, and so the gap, were made self-consistent with spin–orbit coupling, with no atom moved.", "The crystal has an inversion, which with time reversal keeps every level twofold, so no band's spins are split.", "Coordinates of k are in the reciprocal axes of the conventional cell.", "The remaining notes are on the crystal's structure and ground state.", "The gap in r²SCAN+rVV10 is typically 20 to 30% too narrow, by our tests."], "values": {"r²SCAN_gap_without_the_coupling_eV": 1.95, "r²SCAN_gap_with_the_coupling_eV": 1.95, "valence_top_at": "zone-boundary point k = (0.5, 0, 0)", "conduction_bottom_at": "near k = (0, 0.23, 0)", "valence_spin_splitting_meV": 0, "valence_spin_splitting_coefficient_α_eV_Å": 0, "conduction_spin_splitting_meV": 0, "conduction_spin_splitting_coefficient_α_eV_Å": 0}, "structure": {"cell": {"a": 11.202, "b": 6.47, "c": 12.502, "beta": 97.04}, "sites": [["K", "4e", 0.0411, 0.1868, 0.3978], ["C", "4e", 0.1712, 0.6809, 0.4263], ["C", "4e", 0.2244, 0.0747, 0.7883], ["C", "4e", 0.2476, 0.513, 0.3913], ["C", "4e", 0.2883, 0.2446, 0.7591], ["C", "4e", 0.3421, 0.0711, 0.962], ["C", "4e", 0.3789, 0.1666, 0.3314], ["C", "4e", 0.4057, 0.2411, 0.9326], ["C", "4e", 0.4455, -0.0208, 0.302], ["H", "4e", 0.1548, 0.491, 0.2308], ["H", "4e", 0.268, 0.1916, 0.1786], ["H", "4e", 0.3633, 0.0016, 0.0409], ["H", "4e", 0.4064, 0.6604, 0.8332], ["H", "4e", 0.4414, -0.039, 0.215], ["H", "4e", 0.478, 0.1957, 0.4888], ["H", "4e", 0.4602, 0.4863, 0.1635], ["S", "4e", 0.0252, 0.6937, 0.3665], ["S", "4e", 0.2276, 0.6565, 0.0251]], "relaxed_in": "r²SCAN+rVV10", "starting_structure": "a measured one from the Crystallography Open Database"}, "ground_state": {"method": "r²SCAN+rVV10", "program": "dft", "energy_above_hull_meV_per_atom": 136, "magnetic_order": "none"}, "notes_on_the_results": {"notes": ["Without the coupling, neither edge is a threefold level that lies clear of the other bands, so no split-off energy is given.", "The remaining notes are on the crystal's structure and ground state.", "Its volume ends 7% smaller than in the measured structure from which it began. The calculation leaves out thermal and zero-point expansion."]}, "run_times": {"this_property": ["r²SCAN single point, 2 runs (72 atoms): 9 s (12 k-points) and 21 s (48 k-points) on 16 vCPUs (AMD EPYC).", "r²SCAN single point with band energies, 3 runs (72 atoms, 12 k-points): from 14 s (bands at 10 k-points) to 23 s (bands at 48 k-points) on 16 vCPUs (AMD EPYC), summing to 57 s.", "r²SCAN+SOC single point with band energies (72 atoms, 12 k-points, with a search for the band edges over many further k-points): 35 s on 16 vCPUs (AMD EPYC).", "Together these used 33 vCPU-minutes."]}}